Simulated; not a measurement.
{"formula": "C2H6ONCl", "space_group": "P2_1/m", "property": "band gap under pressure", "method": {"name": "r²SCAN+rVV10, from cells of slightly less and more volume with the shape and atoms relaxed, at 0 K", "program": "dft", "known_error": "In our tests of r²SCAN on nine mostly stiff crystals without moments, the gap's dE/d ln V was on average 1.0 eV from the measured one and its dE/dP 7 meV per GPa, though a soft crystal's error per GPa can be many times that."}, "notes": ["Its molecules, chains or layers are only weakly bound to one another, so the modulus, and any slope per GPa, is rough.", "The remaining notes are on the crystal's structure and ground state.", "In a crystal of molecules, the gap in r²SCAN+rVV10 was typically 35 to 45% narrower than by G₀W₀ in our tests."], "caution": "Some of these results are doubtful; see the notes after them.", "structure": {"cell": {"a": 5.818, "b": 6.069, "c": 6.217, "beta": 103.84}, "sites": [["C", "2e", 0.1467, 0.25, 0.0353], ["C", "2e", 0.3176, 0.25, 0.8938], ["H", "2e", 0.0871, 0.25, 0.3403], ["H", "2e", 0.3892, 0.25, 0.3285], ["H", "2e", 0.4989, 0.25, 0.9934], ["H", "2e", 0.8783, 0.25, 0.7792], ["H", "4f", 0.2866, 0.1048, 0.7859], ["O", "2e", 0.9197, 0.25, 0.9483], ["N", "2e", 0.2131, 0.25, 0.2495], ["Cl", "2e", 0.7665, 0.25, 0.4701]], "relaxed_in": "r²SCAN+rVV10", "starting_structure": "a measured one from the Crystallography Open Database"}, "values": {"gap_slope_with_pressure_meV_per_GPa": -23.4, "gap_slope_with_log_volume_eV": 0.33, "least_direct_gap_slope_with_log_volume_eV": null, "hydrostatic_bulk_modulus_GPa": 14.1}, "ground_state": {"method": "r²SCAN+rVV10", "program": "dft", "energy_above_hull_meV_per_atom": 119, "band_gap_eV": 4.74, "magnetic_order": "none"}, "notes_on_the_results": {"notes": ["With 2% less and more volume (steps of 0.02 in ln V), and the shape and atoms relaxed, the pressure changes by +0.30 and −0.26 GPa, which is a bulk modulus of 14.1 GPa. Each 1% of volume changes a by 0.33%, b by 0.58% and c by 0.24%, and the angles too.", "The r²SCAN+rVV10 gap changes by −8 meV when squeezed and by +5 meV when stretched, so dE/d ln V is 0.33 eV and dE/dP is −23.4 meV per GPa.", "The least direct gap changes by −9 meV when squeezed and by −6 meV when stretched. Those make no single slope. The squeezed side alone gives a dE/d ln V of 0.45 eV and the stretched side −0.28, and neither counts as a result.", "A slope of under 1 eV in the volume is within the method's error, so even its sign is unsure.", "The remaining notes are on the crystal's structure and ground state.", "Its volume ends 7% smaller and its cell's b ends 6% shorter than in the measured structure from which it began. The calculation leaves out thermal and zero-point expansion."]}, "run_times": {"this_property": ["r²SCAN+rVV10 relaxation in a fixed cell, 7 runs (22 atoms, 180 k-points): from 7 s (2 steps) to 29 s (7 steps) on 16 vCPUs, summing to 1.7 min.", "r²SCAN+rVV10 single point with band energies, 3 runs (22 atoms, 40 k-points, bands at 72 k-points): 7 to 11 s each on 16 vCPUs, summing to 25 s.", "Together these used 34 vCPU-minutes."]}}